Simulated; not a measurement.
{"material": "amorphous Sn₆₈Zr₁₈In₁₄ oxide", "family": "amorphous oxide semiconductors", "design": {"base": "Sn", "second": "Zr", "second_percent": 18, "third": "In", "third_percent": 14, "fourth": null, "fourth_percent": 0}, "nominal_atomic_percent": {"In": 4.78, "O": 65.87, "Sn": 23.21, "Zr": 6.14}, "method": "One cell of this glass, which learned potentials quenched from the melt and DFT then relaxed. One cell's values scatter about the glass's. Springs kept the hot anions from pairing. So fast a quench leaves more disorder than a real glass has, and the composition may really crystallise or unmix. VASP then calculated the cells in r²SCAN+rVV10 at one k-point, without spin. A cell counts as relaxed if no force is over 0.15 eV/Å. A learned potential proposes how the ions follow a strain or a field, and directions in which it slides are pinned. That can leave one cell's modulus a fifth too high. The moduli are Voigt's averages, an upper bound. Neighbours are counted within 1.32 times the cation's usual distance to its three nearest anions, and their means are over the cations. The mean bond length averages each kind of bond's median. The formation energy is from the elements' crystals and molecules, whose runs had their own cutoff and k-meshes, with no correction. The electrons' responses are plain r²SCAN's. ε∞ is from our DFT code, by perturbation theory on a 3×3×3 mesh, with the cells as VASP had relaxed them. The ions' part of κ is VASP's, with Born charges from a finite field at one k-point. The spectrum is VASP's, of independent electrons on a 3×3×3 mesh, with the empty bands raised by HSE06's shift. Tauc's line is fitted where α is 30,000 to 200,000 per cm, and no gap is given where it ends well below the cells' lowest transitions. The index is at 633 nm, from our DFT code's ε∞, with that spectrum's dispersion.", "check_against_measurements": {"summary": "Against measurements on dense films and bulk glasses of oxides and oxynitrides, this method's mean error, and its root-mean-square error in a change, were: density 1% low and 5% (45 cases); Young's modulus 18% low and 21% (29 cases); index 1% high and 3% (34 cases); dielectric constant κ 3% low and 37% (76 cases); Tauc gap 13% low and 23% (31 cases, and 1 with no value). Over amorphous materials of all sorts, they were 1% high and 2% for 50 bond lengths, and 1% high and 13% for 53 coordination numbers. No formation energy or thermal conductivity was compared. Those cases had ε∞ from VASP's finite field at one k-point, so the index and κ with our DFT code's ε∞ haven't been compared with measurements.", "properties": {"density": {"bar": "met", "least_change_taken_as_resolved": "12%"}, "Young's modulus": {"bar": "missed, with an error in a change of 21% (23% among films), against a bar of 11% and 64% for predicting no change", "least_change_taken_as_resolved": "26%"}, "refractive index": {"bar": "missed, with an error in a change of 4.1% among films, against a bar of 3.5% and 19% for predicting no change", "least_change_taken_as_resolved": "7%"}, "dielectric constant κ": {"bar": "missed, with an error in a change of 37% (45% among films), against a bar of 15% and 90% for predicting no change", "least_change_taken_as_resolved": "57%"}, "mean bond length": {"bar": "missed, with an error in a change of 2.7% among films, against a bar of 2% and 22% for predicting no change", "least_change_taken_as_resolved": "4%"}, "mean coordination number": {"bar": "missed, with an error in a change of 13% (15% among films), against a bar of 10% and 69% for predicting no change", "least_change_taken_as_resolved": "17%"}}}, "atoms_in_the_cell": {"In": 4, "O": 66, "Sn": 23, "Zr": 7}, "density_g_per_cm3": 6.265, "youngs_modulus_gpa": 122.193, "mean_coordination": 6.059, "mean_bond_length_angstrom": 2.097, "formation_energy_ev_per_atom": -2.131, "static_dielectric_constant": 15.277, "refractive_index": 2.113, "bulk_modulus_gpa": 108.797, "shear_modulus_gpa": 46.539, "electronic_dielectric_constant": 4.288, "hse06_gap_between_levels_at_gamma_ev": 2.993, "failures": [], "structure_from_the_learned_potential": {"cubic_cell_side_angstrom": 10.914, "positions_angstrom": {"In": [[7.839, 3.898, 3.351], [9.637, 5.089, 7.729], [7.651, 8.849, 1.935], [2.459, 7.619, 1.994]], "O": [[1.651, 6.263, 7.906], [5.56, 4.998, 7.459], [10.818, 4.322, 9.365], [7.45, 7.993, 6.592], [9.443, 5.092, 0.855], [1.929, 0.37, 10.594], [8.816, 10.334, 2.807], [3.935, 3.378, 1.475], [4.353, 8.111, 3.033], [2.18, 8.745, 7.847], [4.035, 2.301, 9.867], [10.409, 6.519, 6.101], [4.562, 9.859, 9.096], [6.146, 9.549, 0.728], [0.171, 0.296, 3.661], [3.458, 5.778, 2.496], [8.178, 3.257, 10.617], [9.168, 5.459, 3.766], [5.325, 2.978, 5.497], [2.544, 9.999, 2.477], [8.52, 7.373, 0.597], [6.649, 4.596, 1.759], [3.577, 8.564, 0.465], [3.328, 9.927, 5.211], [9.54, 3.008, 2.387], [2.347, 6.705, 5.459], [0.969, 6.613, 0.711], [3.827, 0.921, 7.287], [7.322, 0.155, 8.24], [9.184, 7.812, 3.077], [6.683, 2.077, 2.574], [0.031, 3.833, 6.369], [1.625, 1.332, 5.832], [6.726, 8.041, 3.715], [7.904, 5.448, 6.421], [6.993, 8.26, 9.198], [8.635, 3.127, 7.585], [10.408, 1.276, 0.664], [6.488, 5.558, 4.185], [5.84, 4.274, 10.296], [9.394, 0.644, 6.237], [4.661, 7.018, 8.74], [9.591, 9.145, 7.961], [4.967, 7.693, 6.205], [3.039, 3.79, 7.486], [0.788, 5.147, 3.278], [9.939, 1.649, 9.129], [6.083, 2.512, 8.111], [6.472, 1.25, 10.409], [3.935, 1.472, 4.301], [9.908, 9.583, 10.698], [0.694, 9.387, 5.785], [2.5, 3.863, 4.676], [4.361, 0.943, 1.11], [7.707, 2.556, 4.967], [1.928, 2.008, 2.508], [0.824, 0.327, 8.055], [6.417, 10.589, 5.626], [5.921, 6.827, 0.712], [0.71, 7.886, 3.04], [3.115, 5.167, 10.096], [8.005, 5.923, 9.074], [9.014, 8.936, 5.227], [5.539, 10.495, 3.299], [10.51, 6.988, 8.989], [1.326, 3.623, 0.686]], "Sn": [[2.683, 1.962, 0.527], [0.286, 8.003, 7.254], [4.358, 4.136, 8.952], [3.307, 7.153, 7.156], [8.971, 8.132, 9.686], [9.689, 1.101, 2.491], [7.874, 1.945, 9.099], [1.271, 5.734, 9.847], [5.223, 8.334, 10.231], [5.164, 0.758, 8.846], [5.411, 6.291, 2.657], [2.386, 4.053, 2.605], [0.102, 0.1, 9.973], [5.165, 9.08, 4.743], [7.445, 5.428, 0.072], [8.122, 10.011, 6.71], [4.414, 9.988, 1.701], [6.502, 6.753, 7.761], [6.886, 3.656, 6.531], [6.014, 1.335, 4.342], [2.317, 10.509, 6.88], [3.407, 2.576, 5.994], [1.068, 5.21, 5.337]], "Zr": [[10.195, 3.318, 0.194], [8.154, 6.944, 4.816], [10.309, 6.355, 2.226], [5.738, 2.669, 0.827], [10.493, 9.263, 4.002], [10.611, 1.835, 7.033], [2.255, 0.482, 3.811]]}}, "structure_relaxed_by_dft": {"cubic_cell_side_angstrom": 10.899, "positions_angstrom": {"In": [[7.837, 3.889, 3.35], [9.628, 5.086, 7.717], [7.638, 8.842, 1.938], [2.446, 7.621, 2.002]], "O": [[1.649, 6.239, 7.914], [5.558, 4.997, 7.444], [10.811, 4.278, 9.335], [7.44, 7.985, 6.589], [9.426, 5.07, 0.831], [1.916, 0.379, 10.592], [8.807, 10.326, 2.807], [3.933, 3.378, 1.483], [4.341, 8.104, 3.036], [2.18, 8.725, 7.835], [4.024, 2.299, 9.848], [10.391, 6.532, 6.07], [4.552, 9.841, 9.071], [6.136, 9.542, 0.729], [0.173, 0.302, 3.677], [3.452, 5.773, 2.488], [8.16, 3.243, 10.602], [9.152, 5.455, 3.747], [5.318, 2.98, 5.487], [2.523, 9.982, 2.473], [8.531, 7.349, 0.615], [6.637, 4.582, 1.764], [3.569, 8.548, 0.462], [3.331, 9.927, 5.195], [9.539, 3.01, 2.381], [2.347, 6.697, 5.454], [0.964, 6.612, 0.7], [3.827, 0.918, 7.262], [7.305, 0.155, 8.23], [9.163, 7.812, 3.08], [6.681, 2.071, 2.57], [0.029, 3.843, 6.358], [1.62, 1.34, 5.823], [6.713, 8.03, 3.719], [7.904, 5.436, 6.405], [6.993, 8.253, 9.201], [8.625, 3.119, 7.576], [10.371, 1.247, 0.669], [6.469, 5.55, 4.197], [5.84, 4.267, 10.282], [9.392, 0.643, 6.234], [4.662, 7.004, 8.741], [9.58, 9.134, 7.96], [4.949, 7.685, 6.21], [3.033, 3.787, 7.477], [0.776, 5.139, 3.25], [9.917, 1.629, 9.124], [6.071, 2.513, 8.087], [6.45, 1.245, 10.391], [3.935, 1.494, 4.265], [9.936, 9.529, 10.687], [0.7, 9.379, 5.777], [2.496, 3.871, 4.663], [4.342, 0.944, 1.113], [7.701, 2.531, 4.962], [1.904, 2.016, 2.492], [0.831, 0.334, 8.05], [6.409, 10.583, 5.626], [5.922, 6.818, 0.718], [0.699, 7.866, 3.041], [3.135, 5.168, 10.085], [7.983, 5.906, 9.061], [8.993, 8.929, 5.224], [5.544, 10.479, 3.294], [10.479, 6.949, 8.962], [1.322, 3.645, 0.662]], "Sn": [[2.678, 1.971, 0.52], [0.284, 7.995, 7.244], [4.361, 4.133, 8.933], [3.3, 7.118, 7.161], [8.966, 8.101, 9.68], [9.688, 1.106, 2.511], [7.856, 1.941, 9.082], [1.276, 5.679, 9.853], [5.216, 8.329, 10.222], [5.152, 0.759, 8.824], [5.402, 6.288, 2.661], [2.376, 4.054, 2.595], [0.102, 0.086, 9.955], [5.161, 9.068, 4.747], [7.439, 5.411, 0.077], [8.114, 10.005, 6.706], [4.402, 9.975, 1.704], [6.494, 6.75, 7.759], [6.883, 3.654, 6.513], [6.005, 1.329, 4.332], [2.312, 10.493, 6.864], [3.397, 2.581, 5.977], [1.05, 5.216, 5.3]], "Zr": [[10.174, 3.288, 0.182], [8.147, 6.939, 4.818], [10.273, 6.362, 2.198], [5.729, 2.671, 0.83], [10.478, 9.252, 4.001], [10.601, 1.851, 7.029], [2.253, 0.492, 3.799]]}}, "run_times": ["r²SCAN response to a field in our DFT code, 4 runs (97 to 102 atoms): 28 to 32 s each on one H100."]}